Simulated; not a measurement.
{"title": "Dissociative adsorption, on bare Ge(100), with buckled dimers (p(2×2)): AlMe₂(OiPr) monomer dissociates at its bond to Me", "sort": "dissociative adsorption", "process": "Steps of this sort occur in chemical vapour and atomic layer deposition. These molecules and this surface are one of many combinations that were calculated for comparison, and need not be a working process.", "equation": "AlMe₂(OiPr) → AlMe(OiPr)* + Me*", "notation": "A star marks what is bound to the surface. Me is methyl and OiPr is isopropoxo. AlMe₂(OiPr) arrives as a monomer. Such compounds can form dimers or chains, and the energies leave out what it takes to part those.", "surface": "bare Ge(100), with buckled dimers (p(2×2))", "molecules": ["AlMe₂(OiPr), isopropoxodimethylaluminium (DMAI)"], "series": [{"series": "on several surfaces: AlMe₂(OiPr) monomer dissociates at its bond to Me", "what_changes": "the surface", "here": "bare Ge(100), with buckled dimers (p(2×2))"}, {"series": "on bare Ge(100), with buckled dimers (p(2×2)): a precursor of Al dissociates at its bond to Me", "what_changes": "the rest of the precursor", "here": "AlMe₂(OiPr) monomer"}], "method": {"slab": "The slab was cut from the bulk crystal, with 7 atomic layers and an H-capped back. The lowest 2 layers and their H are held. The cell has r²SCAN+rVV10's own lattice constants. The p(2×2) buckling stands in for the real face's closely related c(4×2). For this record DFT relaxed all but the 32 held atoms of the slab's 72 (Ge₅₆H₁₆), in a periodic cell of 11.31 by 11.31 Å at 90° (1.28 nm²) that is 30 Å high.", "dft": "Plane-wave PAW DFT in our DFT code, with a cutoff of 540 eV (around which the plane waves fade out), a 2×2 mesh of k-points shifted from Γ by 0.5 and 0.5 of a step, Gaussian smearing of 0.01 eV and a dipole correction. Each gas is one molecule in a box, at the same cutoff. Structures were converged on r²SCAN+rVV10's own forces, to 0.03 eV/Å unless a doubt says otherwise, by our optimiser, in which a learned potential only chooses the next point. Each energy is then a single point with a search for lower electronic states, magnetic ones included. The values in HSE06-D3(BJ), rev-vdW-DF2 and RPBE are such single points on r²SCAN+rVV10's structures, and not those methods' own minima or saddles. RPBE has no dispersion term, so can put a state that dispersion binds, as it does a large adsorbed molecule, far too high.", "search": "Paths were searched with the potential PET-MAD (PET-MAD-S 1.6, learned from r²SCAN without spin), with D3(BJ) added. From 8 choices of reacting atoms it relaxed 222 poses with the bonds half made, tried to climb from 34 of them to saddles, and drove the bonds from 20 other starts, and found 20 paths, repeats included. The choices were of these sorts: with the molecule's Al brought to a Ge atom bonded to three Ge, and its C to a Ge atom bonded to three Ge, across the bond between those; with the molecule's Al brought to a Ge atom bonded to three Ge, and its C to a Ge atom bonded to three Ge. A second learned potential made 178 further searches for saddles and relaxed 200 poses of the adsorbed gas. The path that is given began as the second potential's proposal. One of the lowest paths was then tried in DFT. A lower path, or another reaction altogether, may exist. Any barrier between the gas and the path's start wasn't searched for in DFT."}, "known_errors": ["This sort of step missed our check against measurements. Against 2 measured activation energies of water's and methanol's sticking on Si(001), with zero-point terms added, r²SCAN+rVV10 was off by 0.45 eV on average (123% of their mean size), and too low in each. On the same structures the error was 0.27 eV (74%) in HSE06-D3(BJ), 0.33 eV (92%) in rev-vdW-DF2, 0.15 eV (40%) in RPBE. An apparent activation energy of sticking is only a rough measure of the saddle's energy from the gas. No precursor was checked.", "In 97 random steps of this kind, searched with one potential, a second search with twice the tries found a path more than 0.1 eV lower, or one with no barrier, in 16, where barriers averaged 0.9 eV. Three slower ones hadn't ended, and neither search can find a mechanism that wasn't among its routes.", "On our structures, mostly of non-metals, VASP's single points repeated 133 of r²SCAN+rVV10's barriers to 0.008 eV on average (1% of their mean size), and 159 reaction energies to 0.012 eV (1%). A finer k-mesh moved such values by under 0.01 eV on average (under 1%), and by 0.17 eV at most.", "Energies are electronic ones, extrapolated to no smearing, with no zero-point, thermal or entropy terms and no spin–orbit coupling. They hold for this slab and coverage, and the slab's size wasn't varied for this case."], "reacting_bonds": {"site_and_mechanism": "with the molecule's Al brought to a Ge atom bonded to three Ge, and its C to a Ge atom bonded to three Ge, across the bond between those", "bonds_to_form": ["Al73–Ge50", "C74–Ge53"], "bonds_to_break": ["Al73–C74"], "bonds_free_to_break_or_stay": ["Ge50–Ge53"]}, "outcome": "No barrier was found along this path. DFT followed it downhill to the reacted state. It starts 0.38 eV below the reactants apart, with the gas's nearest atom 3.3 Å from one of the surface's. The gas can also stay whole, as the adsorbed complex, and the barrier from that is unknown.", "values": [{"quantity": "barrier from the path's start to its end", "definition": "No saddle was found, in r²SCAN+rVV10. The other methods didn't test that.", "eV": {"r²SCAN+rVV10": 0.0}}, {"quantity": "adsorption energy", "definition": "The energy of the adsorbed complex less that of the reactants apart. It's negative where the gas binds, before it reacts. Only places near the reacting sites were searched.", "eV": {"r²SCAN+rVV10": -2.06, "HSE06-D3(BJ)": -2.14, "rev-vdW-DF2": -1.65, "RPBE": -0.57}, "agreement": "The slab's 3 methods with dispersion agree on the sign, and span 0.49 eV, or 24% of r²SCAN+rVV10's value. RPBE, without dispersion, has the same sign as r²SCAN+rVV10."}, {"quantity": "reaction energy", "definition": "The energy of the path's end less that of the reactants apart. It's negative where the step releases energy. The product is the minimum in which this path ends, and may not be the lowest.", "eV": {"r²SCAN+rVV10": -2.02, "HSE06-D3(BJ)": -2.18, "rev-vdW-DF2": -1.62, "RPBE": -0.68}, "agreement": "The slab's 3 methods with dispersion agree on the sign, and span 0.56 eV, or 28% of r²SCAN+rVV10's value. RPBE, without dispersion, has the same sign as r²SCAN+rVV10."}, {"quantity": "reaction energy to the lowest product found", "definition": "The same equation's energy, to the lowest product of a separate search over sites and conformers, which a learned potential proposed and DFT relaxed. No path to that product was calculated. This case's series take this value. Its route or site, before it relaxed: with the molecule's Al brought to a Ge atom bonded to three Ge, and its C to a Ge atom bonded to three Ge, across the bond between those. In it Ge50 is bonded to Al73, Ge47, Ge53 and Ge42; Ge53 is bonded to C78, Ge45, Ge46 and Ge50; Al73 is bonded to O85, C74, Ge50 and Ge42; C78 is bonded to H81, H79, H80 and Ge53.", "eV": {"r²SCAN+rVV10": -2.41, "HSE06-D3(BJ)": -2.5, "rev-vdW-DF2": -1.88, "RPBE": -0.65}, "agreement": "The slab's 3 methods with dispersion agree on the sign, and span 0.62 eV, or 26% of r²SCAN+rVV10's value. RPBE, without dispersion, has the same sign as r²SCAN+rVV10."}], "states": {"about": "All of these are r²SCAN+rVV10's, unless a key names another method. An atom's number is its place in the cell, and a bonded neighbour is any atom within about 1.3 times the sum of the covalent radii, which at a saddle can be a mere contact. Energies count from the surface before the step, with any arriving gas far away. Bader's charges are left out where their basins were doubtful, and on a slab with covalent bonds between like atoms, where their signs can mislead. Löwdin's are on another scale, and are too positive by the electrons that their orbitals miss, as their mean shows. A slab's gap and edges are those of the whole thin slab at its k-points, surface states and underside included, so they aren't the material's own. Those points omit Γ, so they can overstate even the slab's gap, and serve only to compare states. Where a molecule has no bound empty level, its LUMO is a state of its box. The dipole is the whole cell's, and is positive where its positive end is on top.", "in_order": [{"state": "the surface before the step", "is": "a minimum", "lengths_Å": {"Ge50–Ge53": 2.53}, "bonded_neighbours_Å": {"Ge50": "Ge47 2.53, Ge42 2.53, Ge53 2.53", "Ge53": "Ge46 2.44, Ge45 2.44, Ge50 2.53"}, "loewdin_charges_e": {"Ge50": -0.09, "Ge53": 0.2, "mean of all atoms": 0.03}, "gap_eV": {"r²SCAN+rVV10": 0.42, "HSE06-D3(BJ)": 0.76}, "band_edges_from_the_vacuum_eV": {"r²SCAN+rVV10": {"highest_filled": -5.0, "lowest_empty": -4.58}, "HSE06-D3(BJ)": {"highest_filled": -5.1, "lowest_empty": -4.34}}, "dipole_e_Å": -0.15}, {"state": "the arriving gas", "is": "a molecule of AlC₅H₁₃O", "lengths_Å": {"Al73–C74": 1.94}, "bonded_neighbours_Å": {"Al73": "O85 1.70, C74 1.94, C78 1.95", "C74": "H76 1.09, H77 1.09, H75 1.09, Al73 1.94"}, "loewdin_charges_e": {"Al73": 1.27, "C74": -0.89, "mean of all atoms": 0.03}, "homo_lumo_gap_eV": {"r²SCAN+rVV10": 5.97, "HSE06-D3(BJ)": 6.39}}, {"state": "the adsorbed complex", "is": "a minimum off the path, the lowest that was found with the gas whole, which may lie at another site", "energy_eV": -2.06, "lengths_Å": {"Al73–C74": 1.96, "O85–Ge49": 1.93, "Al73–Ge52": 2.59}, "bonded_neighbours_Å": {"Ge49": "O85 1.93, Ge41 2.46, Ge42 2.46, Ge52 2.53", "Ge52": "Ge45 2.46, Ge44 2.46, Ge49 2.53, Al73 2.59", "Al73": "O85 1.87, C74 1.96, C78 1.96, Ge52 2.59", "C74": "H77 1.09, H76 1.09, H75 1.10, Al73 1.96", "O85": "C83 1.46, Al73 1.87, Ge49 1.93"}, "loewdin_charges_e": {"Ge49": 0.37, "Ge52": -0.14, "Al73": 0.99, "C74": -0.86, "O85": -0.54, "mean of all atoms": 0.03}, "gap_eV": {"r²SCAN+rVV10": 0.53, "HSE06-D3(BJ)": 0.88}, "dipole_e_Å": 0.03, "other_bonds_since_the_reactants": "Ge49–O85 and Ge52–Al73 formed"}, {"state": "the path's start", "is": "no minimum, but the point from which DFT's free relaxation began, as the potential's search placed it", "energy_eV": -0.38, "lengths_Å": {"Al73–Ge50": 3.79, "C74–Ge53": 3.6, "Al73–C74": 1.95, "Ge50–Ge53": 2.54}}, {"state": "the path's end", "is": "a minimum", "energy_eV": -2.02, "lengths_Å": {"Al73–Ge50": 2.46, "C74–Ge53": 1.97, "Al73–C74": 4.63, "Ge50–Ge53": 2.52}, "bonded_neighbours_Å": {"Ge50": "Al73 2.46, Ge42 2.46, Ge47 2.48, Ge53 2.52", "Ge53": "C74 1.97, Ge46 2.46, Ge45 2.47, Ge50 2.52", "Al73": "O85 1.69, C78 1.94, Ge50 2.46", "C74": "H77 1.09, H75 1.09, H76 1.09, Ge53 1.97"}, "loewdin_charges_e": {"Ge50": -0.18, "Ge53": 0.31, "Al73": 1.03, "C74": -0.67, "mean of all atoms": 0.03}, "gap_eV": {"r²SCAN+rVV10": 0.56, "HSE06-D3(BJ)": 0.92}, "dipole_e_Å": 0.08}]}, "structures": {"about": "Positions in Å of the reacting groups and the atoms that hold them, with the vacuum along +z. The slab is periodic in its plane, so two bonded atoms may be printed a cell apart. The minima and saddles are r²SCAN+rVV10's.", "the path's start": "Ge42 7.24 7.09 14.09; Ge45 9.76 4.20 14.07; Ge46 12.77 7.21 14.07; Ge47 9.88 9.73 14.10; Ge50 8.96 8.01 15.71; Ge53 10.65 6.31 14.88; Al73 10.03 6.49 19.01; C74 11.37 5.29 18.26; H75 11.85 4.75 19.09; H76 12.17 5.82 17.74; H77 10.96 4.52 17.59; C78 8.21 5.91 19.42; H79 8.02 4.88 19.08; H80 7.45 6.55 18.97; H81 8.03 5.93 20.50; C82 11.62 9.29 21.29; C83 10.42 9.05 20.39; C84 9.14 8.84 21.20; O85 10.69 7.94 19.56; H86 11.48 10.18 21.90; H87 12.52 9.41 20.69; H88 11.76 8.43 21.96; H89 10.28 9.93 19.74; H90 8.29 8.69 20.54; H91 9.25 7.97 21.85; H92 8.94 9.71 21.83", "the path's end": "Ge42 7.18 7.03 13.98; Ge45 9.76 4.28 14.07; Ge46 12.70 7.22 14.05; Ge47 9.94 9.78 13.97; Ge50 9.04 7.92 15.34; Ge53 10.84 6.15 15.26; Al73 8.11 9.02 17.32; C74 11.33 5.71 17.12; H75 11.72 6.60 17.62; H76 12.10 4.94 17.11; H77 10.46 5.34 17.66; C78 6.22 9.05 17.75; H79 5.95 8.19 18.37; H80 5.60 9.00 16.86; H81 5.95 9.95 18.31; C82 11.33 9.56 19.35; C83 10.60 10.09 18.12; C84 10.88 11.56 17.88; O85 9.21 9.90 18.27; H86 12.41 9.68 19.24; H87 11.10 8.50 19.50; H88 11.00 10.11 20.24; H89 10.96 9.51 17.25; H90 10.34 11.92 17.00; H91 10.53 12.15 18.74; H92 11.95 11.75 17.75"}, "run_times": ["search for the step's paths with the learned potential PET-MAD and D3(BJ) (92 atoms): 2,237 s on 16 vCPUs (Intel Xeon).", "first guesses at the step's saddles with the learned potential PET-MAD and D3(BJ) (92 atoms): 342 s on 16 vCPUs (AMD EPYC).", "searches for saddles and their ends with a learned potential, and not DFT, 3 runs (92 atoms): 19 to 245 s each on one shared H100.", "turning groups about their bonds, with no energies: 2 s on 4 vCPUs (AMD EPYC).", "relaxations with a learned potential, and not DFT, 2 runs (92 atoms): 34 to 60 s each on one shared H100.", "checks of the proposed structures with the learned potential PET-MAD and D3(BJ), 2 runs (92 atoms): 18 to 129 s each on 8 vCPUs (AMD EPYC, Intel Xeon).", "r²SCAN+rVV10 relaxation in our DFT code, with the learned potential PET-MAD choosing the steps, 9 runs (72 to 92 atoms): 76 to 665 s each on 16 vCPUs (AMD EPYC, Intel Xeon).", "r²SCAN+rVV10 single point in our DFT code, with a search for lower electronic states, 11 runs (72 to 92 atoms): 213 to 718 s each on 16 vCPUs (AMD EPYC, Intel Xeon, Intel Xeon 6975P-C).", "r²SCAN+rVV10 relaxation of a molecule in our DFT code, with the learned potential PET-MAD choosing the steps (20 atoms): 46 s on 8 vCPUs (AMD EPYC).", "r²SCAN+rVV10 single point of a molecule in our DFT code, with a search for lower electronic states (20 atoms): 35 s on 8 vCPUs (AMD EPYC).", "r²SCAN+rVV10 search for saddles and their ends in our DFT code, with the learned potential PET-MAD choosing the steps (92 atoms): 843 s on 16 vCPUs (AMD EPYC).", "search for the lowest product with the learned potential PET-MAD and D3(BJ) (92 atoms): 424 s on 16 vCPUs (AMD EPYC).", "rev-vdW-DF2 single point in our DFT code, with a search for lower electronic states, 2 runs (72 to 92 atoms): 160 to 415 s each on 16 vCPUs (AMD EPYC, Intel Xeon).", "RPBE single point in our DFT code, with a search for lower electronic states, 2 runs (72 to 92 atoms): 96 to 193 s each on 16 vCPUs (AMD EPYC).", "HSE06-D3(BJ) single point in our DFT code, with a search for lower electronic states (92 atoms): 31 s on one H100.", "rev-vdW-DF2 single point of a molecule in our DFT code, with a search for lower electronic states (20 atoms): 29 s on 8 vCPUs (AMD EPYC).", "RPBE single point of a molecule in our DFT code, with a search for lower electronic states (20 atoms): 18 s on 8 vCPUs (AMD EPYC).", "HSE06-D3(BJ) single point of a molecule in our DFT code, with a search for lower electronic states (20 atoms): 15 s on one H200.", "HSE06-D3(BJ) single point in our DFT code, with a search for lower electronic states (72 atoms): 542 s on 16 vCPUs (AMD EPYC).", "rev-vdW-DF2 single points on 2 structures in our DFT code, with a search for lower electronic states (92 atoms): 403 s on 16 vCPUs (AMD EPYC).", "RPBE single points on 2 structures in our DFT code, with a search for lower electronic states (92 atoms): 392 s on 16 vCPUs (AMD EPYC).", "HSE06-D3(BJ) single points on 2 structures in our DFT code, with a search for lower electronic states (92 atoms): 57 s on one H100.", "r²SCAN+rVV10 force constants by finite differences in our DFT code, 3 runs (72 to 92 atoms): 616 to 2,074 s each on 16 vCPUs (AMD EPYC, Intel Xeon).", "r²SCAN+rVV10 force constants by finite differences in our DFT code (20 atoms): 292 s on 8 vCPUs (AMD EPYC)."]}